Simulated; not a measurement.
{"material": "rutile TiO₂ with 1 Y for Ti and 1 Sb for Ti in 16 formula units, in the lowest arrangement found, stress-free", "wanted": "its permittivity, soft modes and gap, as a capacitor's dielectric", "series": ["rutile TiO₂ with 1 M for Ti and 1 Sb for Ti in 16 formula units, in the lowest arrangement found, stress-free: M changes", "rutile TiO₂ with 1 Y for Ti in 16 formula units, made neutral, in the lowest arrangement found, stress-free: what makes it neutral changes", "rutile TiO₂ with 1 Y for Ti and 1 M for Ti in 16 formula units, in the lowest arrangement found, stress-free: M changes", "rutile TiO₂ with n times 1 Y for Ti and 1 Sb for Ti, in the lowest arrangement found, stress-free: the share changes"], "method": "Plane-wave PAW DFT in VASP 6.6.1 (a patched build, r10), at 0 K and without spin, in a neutral periodic cell, Ti₁₄YSbO₃₂. It has a cutoff of 600 eV, mostly the GW potentials, a correction for Pulay stress, and 8 k-points, moved a quarter of a step off Γ. The learned potential PET-MAD relaxed all 6 distinct arrangements of the added and missing atoms. It then searched for distortions from 190 shaken starts, and PBEsol relaxed its lowest 6 minima and went on from the lowest. The arrangements had two searches, of which the second and longer favoured symmetric ones, and replaced the first only if PBEsol put it 3 meV per formula unit lower. Each functional relaxed the atoms and the lattice itself, and went on downhill wherever a vibration at Γ was unstable, alone or with a strain, whose stiffness was taken from the learned potential. So only distortions with this cell's period were tried. Force constants are by central differences: along all 141 directions in PBEsol, and along the soft and polar ones (22 in r²SCAN+rVV10 and 28 in the LDA) in the others, with PBEsol's between the rest. Optical permittivities and Born charges are by perturbation theory, which VASP doesn't have for meta-GGAs. So each permittivity that is labelled r²SCAN+rVV10 has that functional's structure and forces, but PBEsol's optical part and Born charges on that structure. For fields of 1 MV/cm, the atoms are relaxed at fixed strain under the field's forces on their zero-field Born charges, with the symmetry that the field leaves. Gaps are on a finer mesh through Γ. A hybrid's is for the r²SCAN+rVV10 structure, as PBEsol's gap there plus the hybrid's change from it on a coarse mesh. The dielectric-dependent hybrid is PBE0 with its share of exact exchange set to 1 over PBEsol's mean optical permittivity there.", "definitions": "Permittivities are relative and at fixed strain, for one domain with classical ions at 0 K, and have no part from moving walls, hopping defects or carriers. a, b and c are the conventional axes of the ideal rutile structure, as this cell deforms them. Where it shears them, values along a, b and c are along the three perpendicular directions that lie nearest to them. A mean is a third of the trace. A numerical range is for every force constant being 0.1 eV/Å² stiffer or softer, and a permittivity is given as over a value where a direction that carries a dipole is too flat to resolve. The permittivity between two fields is the change in electric displacement over the change in field, each applied to the relaxed cell. An axis's soft mode is the lowest transverse vibration that gives at least a tenth of the ions' permittivity along it, or else the one that gives most. Where several give about a tenth, a slight change in the forces can change which that is. A negative frequency is an imaginary one. A polar distortion is one that allows a polarisation which the ions on their ideal sites wouldn't, and may be only a dopant's off-centring. Shifts are from the nearest ideal sites, less the anions' mean shift. Their polarisation has no part from the electrons, and includes that of the atoms that move around a dopant or vacancy, which isn't ferroelectricity. Space groups hold within 0.012 Å, and coordinations are Hoppe's effective ones. A cell's framework is the bonds of the cations on Ti's sites, up to 1.3 times each one's mean length. The cell counts as its phase while it keeps most of the ideal framework's bonds, gains few others, and keeps roughly its shape, so it may be tilted, distorted, or rebuilt around a dopant.", "known_errors": ["Against measurements, where the first method is judged by marks that were set beforehand. In these checks alone, a cell with any polar distortion counts as having a 1/ε of 0, since none of the measured crystals is ferroelectric.", "1/ε of rutile, anatase, SnO₂ and GeO₂ at room temperature, in r²SCAN+rVV10, PBEsol and the LDA: 7 values are off by a mean 27%, 31% and 21%, or with signs −23%, −31% and −19% (mark 20%). That misses.", "1/ε of rutile, titanates and BaZrO₃ under 50 K, in r²SCAN+rVV10, PBEsol and the LDA: 6 values are off by a mean 32%, 49% and 31%, or with signs −27%, −49% and −2.7% (mark 20%). That misses.", "1/ε between undoped oxides or their axes, in r²SCAN+rVV10, PBEsol and the LDA: 20 changes are off by 23%, 24% and 26% of their mean size (mark 50%); the sign is right in 20, 20 and 20 of 20 (mark 80%). That passes. Scored again afterwards, with each polar cell's own permittivity: 20 changes are off by 24%, 26% and 26% of their mean size; the sign is right in 20, 19 and 20 of 20.", "1/ε with doping or alloying, in rutile, perovskites and MgO, where Al in rutile has only a sign, in r²SCAN+rVV10, PBEsol and the LDA: 7 changes are off by 132%, 122% and 136% of their mean size (mark 50%); the sign is right in 8, 5 and 7 of 10 (mark 80%). That misses. Scored again afterwards, with each polar cell's own permittivity: 7 changes are off by 62%, 72% and 63% of their mean size; the sign is right in 8, 6 and 7 of 10.", "SrTiO₃'s permittivity between ±1 MV/cm at room temperature, from a fit that is probably extrapolated, and which of two directions in rutile a field lowers more, in r²SCAN+rVV10, PBEsol and the LDA: 1 value is off by 39%, 54% and 17%, or with signs 39%, 54% and 17% (mark 30%); the sign is right in 1, 1 and 1 of 1 (mark 100%). That misses.", "Undoped oxides' soft modes at room temperature, in r²SCAN+rVV10, PBEsol and the LDA: 11 values are off by a mean 17%, 27% and 15%, or with signs −14%, −27% and −9% (mark 15%). That misses.", "Undoped oxides' lattice constants at room temperature, in r²SCAN+rVV10, PBEsol and the LDA: 12 values are off by a mean 0.2%, 0.3% and 1.2%, or with signs −0.2%, −0.3% and −1.2% (mark 0.5%). That passes.", "Undoped oxides' optical permittivity, which for the first method is PBEsol's on its structure, in r²SCAN+rVV10, PBEsol and the LDA: 7 values are off by a mean 15%, 16% and 15%, or with signs 15%, 16% and 15% (mark 10%). That misses.", "Undoped oxides' gaps, mostly optical ones, in HSE06, the dielectric-dependent hybrid, r²SCAN+rVV10, PBEsol and the LDA: 18 values are off by a mean 8%, 6%, 29%, 42% and 40%, or with signs −2.6%, 3.0%, −29%, −42% and −40% (mark 10%); 11 changes are off by 38%, 20%, 38%, 48% and 43% of their mean size (mark 50%); the sign is right in 10, 11, 10, 9 and 10 of 11 (mark 80%). That passes.", "Undoped rutile TiO₂ is much too soft here. Its permittivity in r²SCAN+rVV10 is about 270 along a and 440 along c, against a measured 90 and 167 at room temperature, and 115 and 251 at 4 K (Samara and Peercy). So it probably turns polar too readily with strain or dopants. In PBEsol even the stress-free crystal distorts, by its vibration at (½, ½, ¼), which the real one doesn't.", "A ferroelectric cell's permittivity is that of one frozen domain. So a dopant or strain that makes it more polar can lower it here, and yet raise it at room temperature, by bringing the Curie point nearer. No such permittivity has a check against measurements.", "A finer k-mesh moved a soft mode's force constant by up to 0.1 eV/Å² in rutile, anatase and SrTiO₃, which is about 3% of a permittivity of 100, and 30% of one of 1,000. Equivalent axes can differ by as much. Four cases were repeated whole on finer meshes, which moved their gaps by under 1%.", "In the first 63 repeats in Quantum ESPRESSO, with other potentials, PBEsol's 1/ε differed by a median 3%. Soft crystals differed more: KTaO₃'s permittivity was about 330 here and 2,500 there, and BaO's 109 and 75.", "A doped cell is one arrangement, and not an average over them. So the arrangement, and the cell's shape, can decide the sign of a change, and of a trend with the share.", "The learned potential slightly favours polar forms. Of the first 135 cells that were searched again from another seed, two ended lower, by 1 and 4 meV per formula unit. "], "doubts": ["Some of these results are doubtful; see the notes after them."], "gap_eV": {"HSE06": 3.41, "dielectric-dependent hybrid": 3.12}, "dielectric-dependent_hybrid's_share_of_exact_exchange": 0.14, "space_group": {"r²SCAN+rVV10": "Cm, whose arrangement is itself polar", "PBEsol": "Cm, whose arrangement is itself polar", "LDA": "Cm, whose arrangement is itself polar"}, "changes": {"from": "rutile TiO₂, stress-free", "the gap, in eV": {"HSE06": 0.01, "dielectric-dependent hybrid": 0.12, "methods_agree_on_the_sign": "no"}}, "notes_on_the_results": {"doubts": ["In r²SCAN+rVV10, PBEsol and the LDA a vibration that carries a dipole is so soft that the static permittivity along b (the most polarisable axis in PBEsol) is uncertain by more than 20%.", "The functionals differ more than twofold on the polarisation of its ions' shifts, so their static permittivities are for different states.", "In r²SCAN+rVV10, PBEsol and the LDA the cell is polar, so its permittivity may be a frozen ferroelectric's, and far from that at room temperature."]}, "run_times": ["a search with the learned potential PET-MAD, 3 runs (48 atoms): 162 to 315 s each on 16 vCPUs (AMD EPYC, Intel Xeon).", "a search with the learned potential PET-MAD, 3 runs (48 atoms): 248 to 416 s each on 32 vCPUs (AMD EPYC, Intel Xeon).", "PBEsol relaxation in VASP, 21 runs (48 atoms): 100 to 1,387 s each on 32 vCPUs (AMD EPYC, Intel Xeon).", "PBEsol forces on displaced atoms in VASP, 20 runs (48 atoms): 1,105 to 2,794 s each on 32 vCPUs (AMD EPYC, Intel Xeon).", "r²SCAN+rVV10 relaxation in VASP, 5 runs (48 atoms): 465 to 1,433 s each on 32 vCPUs (AMD EPYC, Intel Xeon).", "PBEsol permittivity and Born charges by perturbation theory in VASP, 3 runs (48 atoms): 2,577 to 3,764 s each on 32 vCPUs (AMD EPYC, Intel Xeon).", "r²SCAN+rVV10 forces on displaced atoms in VASP, 14 runs (48 atoms): 934 to 2,629 s each on 32 vCPUs (AMD EPYC, Intel Xeon).", "r²SCAN+rVV10 relaxation under constant forces in VASP, 8 runs (48 atoms): 2,230 to 3,841 s each on 32 vCPUs (AMD EPYC, Intel Xeon).", "r²SCAN+rVV10 levels on a fine mesh in VASP (48 atoms): 1,424 s on 32 vCPUs (AMD EPYC).", "PBEsol relaxation under constant forces in VASP, 5 runs (48 atoms): 554 to 1,216 s each on 32 vCPUs (AMD EPYC).", "PBEsol levels on a fine mesh in VASP, 4 runs (48 atoms): 630 to 1,050 s each on 32 vCPUs (AMD EPYC, Intel Xeon).", "LDA relaxation in VASP, 4 runs (48 atoms): 148 to 1,263 s each on 32 vCPUs (AMD EPYC, Intel Xeon).", "LDA forces on displaced atoms in VASP, 7 runs (48 atoms): 403 to 2,360 s each on 32 vCPUs (AMD EPYC).", "LDA permittivity and Born charges by perturbation theory in VASP (48 atoms): 3,505 s on 32 vCPUs (AMD EPYC).", "LDA relaxation under constant forces in VASP, 3 runs (48 atoms): 741 to 1,211 s each on 32 vCPUs (AMD EPYC, Intel Xeon).", "LDA levels on a fine mesh in VASP (48 atoms): 895 s on 32 vCPUs (AMD EPYC).", "HSE06 single point in VASP, 3 runs (48 atoms): 1,355 to 2,456 s each on 32 vCPUs (AMD EPYC).", "dielectric-dependent hybrid single point in VASP (48 atoms): 2,367 s on 32 vCPUs (AMD EPYC)."]}